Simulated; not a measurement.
{"formula": "YbPuSi2O7", "space_group": "C2", "property": "relaxed structure and formation energy", "method": {"name": "r²SCAN+U (U = 1 eV on Pu)", "program": "dft", "known_error": "On 18 oxides and halides of Np and Pu in our tests, each left out of the fit of its elements' energies, it missed measured formation enthalpies by 0.04 eV per atom on average, but, partly against estimated enthalpies, it put some halides 0.05 to 0.27 too low."}, "notes": ["The values with spin–orbit coupling rest on a further run, with no atom moved and the spins started along c. All the others leave it out.", "The hull is built from a list of measured and predicted phases of these elements, in the same method. Most of those were relaxed by a learned potential and then loosely by DFT, which in a few left the potential's cell as it was.", "The energies of the metals with a U, and of O₂, F₂ and Cl₂, each have a shift that is fitted to measured formation enthalpies.", "The density takes Pu's mass number as 244.", "A label such as O1 counts that element's sites, in the structure's order.", "The formation energy is relative to fcc Yb, Pu's fitted energy, diamond Si and O₂'s fitted energy.", "Our list of phases has no other structure of this formula, so none was compared.", "r²SCAN binds trivalent Yb too weakly, by about 0.6 eV for each Yb atom beyond its usual error, and divalent YbCl₂ by 0.4, in our tests against measurement. It also puts Yb's filled 4f levels too high, which narrows the gap of a compound of divalent Yb or closes it.", "The moments on plutonium are the spins alone, without the orbital moment, which opposes the spin and is usually as large or larger. The real moments on plutonium, and their order, may be quite different, or they may vanish. With five 5f electrons plutonium's real moment is about 1 μB at most, and with six it is zero, so a larger spin here doesn't mean a larger real moment.", "Plutonium has no stable isotope, so this crystal is radioactive.", "Its gap is called direct or indirect in the zone of the magnetic cell, which is twice as large as the crystal's primitive cell and folds its bands.", "The formation energy isn't corrected for spin–orbit coupling.", "Beside the open 4f shell of trivalent Ce, Eu or Yb, the gap in r²SCAN+U usually opens at the 4f levels, and was 4 to 8 times too narrow in our tests on five oxides.", "r²SCAN+U can choose the wrong magnetic order, or give one to a crystal that really has none."], "caution": "Some of these results are doubtful; see the notes after them.", "structure": {"cell": {"a": 7.001, "b": 9.008, "c": 4.733, "beta": 100.89}, "sites": [["Yb", "2a", 0, 0, 0], ["Pu", "2a", 0, 0.6084, 0], ["Si", "4c", 0.2155, 0.3098, 0.4162], ["O", "2b", 0, 0.332, 0.5], ["O", "4c", 0.1282, 0.804, 0.2832], ["O", "4c", 0.2495, 0.4558, 0.2285], ["O", "4c", 0.2236, 0.1593, 0.2279]], "relaxed_in": "r²SCAN+U (U = 1 eV on Pu)", "before_relaxation": {"source": "a calculated one from the Alexandria database", "space_group": "C2", "cell": {"a": 6.949, "b": 9.061, "c": 4.799, "beta": 101.83}, "sites": [["Yb", "2a", 0, 0, 0], ["Pu", "2a", 0, 0.616, 0], ["Si", "4c", 0.2147, 0.297, 0.4143], ["O", "2b", 0, 0.2711, 0.5], ["O", "4c", 0.1233, 0.802, 0.2828], ["O", "4c", 0.217, 0.4498, 0.2303], ["O", "4c", 0.2495, 0.1517, 0.2239]]}}, "values": {"formation_energy_eV_per_atom": -3.396, "energy_above_hull_meV_per_atom": 0, "band_gap_eV": 0.05, "gap_is_direct": true, "least_direct_gap_eV": 0.05, "density_g_per_cm3": 6.63, "volume_Å3_per_atom": 13.32, "magnetic_order": "antiferromagnetic", "kind_of_order_is_decided_in_this_method": true, "net_moment_μB_per_formula_unit": 0.0, "band_gap_with_spin_orbit_eV": 0.0, "dimensions_of_bonding": 3, "is_polar": true, "nearest_neighbours_Å": {"Si–O": 1.62, "Yb–O": 2.24, "Pu–O": 2.29}, "neighbours": {"Yb": "6 O (2 at 2.24, 2 at 2.26 and 2 at 2.29 Å) [YbO₆ octahedron, angles 79 to 115°]", "Pu": "6 O (2 at 2.29, 2 at 2.32 and 2 at 2.43 Å)", "Si": "4 O (1 at 1.62, 2 at 1.63 and 1 at 1.64 Å) [SiO₄ tetrahedron]", "O1": "2 Si at 1.64 Å (166° apart)", "O2, O3 and O4": "1 Si at 1.62 to 1.63 Å, 1 Pu at 2.29 to 2.43 Å and 1 Yb at 2.24 to 2.29 Å"}, "shortest_distances_of_other_pairs_Å": {"Si–Si": 3.26, "Yb–Si": 3.5, "Pu–Si": 3.5, "Yb–Pu": 3.53}, "lowest_mixture_of_other_formulas": [{"formula": "Pu2Si2O7", "space_group": "P2_1/m", "share_of_atoms": 0.5, "formation_energy_eV_per_atom": -3.396, "structure_is_by_analogy": true}, {"formula": "Yb2Si2O7", "space_group": "C2/m", "share_of_atoms": 0.5, "formation_energy_eV_per_atom": -3.389, "structure_is_from": "the Materials Project"}], "energy_above_that_mixture_meV_per_atom": -4}, "notes_on_the_results": {"notes": ["DFT reaches this structure both by itself and after a learned potential has taken the relaxation's first steps. No distortion of lower symmetry was looked for, except any that an order of spins or orbitals brings, so the crystal may be unstable against one.", "The crystal's relaxation moved far from the starting structure.", "Through its 6 O, Yb shares edges with 3 Pu, and corners with 6 Si. Through its 6 O, Pu shares edges with 3 Yb, and corners with 6 Si. Through its 4 O, Si shares corners with 3 Yb, 3 Pu and 1 Si (Si–O–Si 166°).", "Occupations of the f shells' natural orbitals, out of 1 for each spin, with U = 1 eV on Pu: Pu, majority 0.99 × 4, 0.74, 0.08, 0.07 and minority 0.06, 0.05, 0.04, 0.03, 0.02 × 2, 0.01. These 5f orbitals are found without spin–orbit coupling, which would mix them, so the real states are combinations of them.", "The electrons with a U may settle in several states, and this is the lowest that a search found in this cell.", "With spin–orbit coupling any gap is at most 0.05 eV."]}, "run_times": {"relaxation_and_ground_state": ["The learned potential PET-OMat, first guess at the structure, which DFT may not use (11 atoms): 8 s on 4 vCPUs (Intel Xeon).", "r²SCAN+U single point, 12 runs (spin-polarised): from 2.4 min to 8.0 min (both of those: 11 atoms, 75 k-points) on 4 vCPUs (Intel Xeon), summing to 49 min.", "r²SCAN+U single point, 12 runs (spin-polarised): from 48 s (22 atoms, 75 k-points, light settings) to 6.7 min (11 atoms, 720 k-points) on 16 vCPUs (Intel Xeon), summing to 37 min.", "r²SCAN+U single point (22 atoms, 360 k-points, spin-polarised): 23 min on 32 vCPUs (Intel Xeon).", "r²SCAN+U search for the lowest filling of the orbitals, 3 runs (spin-polarised, light settings): from 2.9 min (11 atoms, 3×3×3 k-mesh) to 6.6 min (22 atoms, 12 k-points) on 4 vCPUs (Intel Xeon), summing to 14 min.", "r²SCAN+U relaxation, 2 runs (11 atoms, spin-polarised): 8.2 min (288 k-points, 8 steps) and 16 min (120 k-points, 10 steps) on 16 vCPUs (Intel Xeon).", "r²SCAN+U relaxation, with its SCF unconverged (11 atoms, 120 k-points, spin-polarised, 4 steps): 7.8 min on 16 vCPUs (Intel Xeon).", "r²SCAN+U single point, with its SCF unconverged, 2 runs (22 atoms, spin-polarised): 2.1 min (72 k-points, light settings) and 15 min (360 k-points) on 16 vCPUs (Intel Xeon).", "r²SCAN+U single point with band energies, 3 runs (22 atoms, spin-polarised): from 6.5 min (96 k-points, bands at 11 k-points) to 28 min (360 k-points, bands at 223 k-points) on 16 vCPUs (Intel Xeon), summing to 61 min.", "r²SCAN+U single point with band energies, with its SCF unconverged (22 atoms, 96 k-points, bands at 11 k-points, spin-polarised): 3.1 min on 16 vCPUs (Intel Xeon).", "r²SCAN+U+SOC single point with band energies, with its SCF unconverged, 2 runs (22 atoms, 96 k-points, bands at 11 k-points): 33 to 88 min each on 16 vCPUs (Intel Xeon).", "r²SCAN+U+SOC single point with band energies (22 atoms, 96 k-points, bands at 11 k-points): 73 min on 32 vCPUs (Intel Xeon).", "Together these used 128 vCPU-hours."]}}